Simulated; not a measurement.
{"formula": "LiGaO2", "space_group": "Pna2_1", "property": "electronic permittivity and Born charges", "method": {"name": "HSE06 perturbation theory, with the ions held, on the structure from r²SCAN", "program": "our DFT code", "known_error": "In our tests of HSE06 on 19 crystals without moments, the electronic permittivity was typically 2% from the measured one, and at worst 35% too low."}, "notes": ["The indices and the reflectance, at normal incidence, hold well below the gap and above the vibrations, and the polarisability is by Clausius and Mossotti's relation. A single permittivity is a mean over directions, and the single index and the reflectance follow from the mean electronic permittivity. The principal indices are listed lowest first, and the birefringence is their spread.", "Tensors have x along a and y in the plane of a and b, and a Born tensor is that of the atom at its site's listed position, with a row for each direction of the field. An element's sites are numbered in the structure's order.", "The structure's stability wasn't tested in HSE06.", "The remaining notes are on the crystal's structure and ground state.", "The gap in r²SCAN is typically 20 to 30% too narrow, by our tests."], "caution": "The crystal's structure or ground state is in some doubt; see the notes after the results.", "structure": {"cell": {"a": 5.395, "b": 6.351, "c": 5.008}, "sites": [["Li", "4a", 0.0821, 0.1244, 0], ["Ga", "4a", 0.0827, 0.6261, -0.0043], ["O", "4a", 0.0699, 0.6133, 0.6259], ["O", "4a", 0.0912, 0.1375, 0.6052]], "relaxed_in": "r²SCAN", "starting_structure": "a measured one from the Crystallography Open Database"}, "values": {"electronic_permittivity": 2.98, "refractive_index": 1.73, "principal_refractive_indices": [1.71, 1.735, 1.737], "birefringence": 0.027, "reflectance_below_the_gap": 0.071, "electronic_polarisability_Å3_per_formula_unit": 4.08, "electronic_permittivity_tensor": [[3.02, 0, 0], [0, 2.92, 0], [0, 0, 3.01]], "born_charges_e": [{"site": "Li", "mean": 1.03, "tensor": [[0.99, 0.07, -0.01], [-0.03, 1.06, -0.04], [0.04, 0.05, 1.04]]}, {"site": "Ga", "mean": 2.68, "tensor": [[2.76, -0.24, 0.04], [0.18, 2.55, 0.24], [-0.12, -0.21, 2.74]]}, {"site": "O1", "mean": -1.85, "tensor": [[-1.53, -0.08, -0.1], [-0.24, -1.81, -0.29], [-0.14, -0.3, -2.23]]}, {"site": "O2", "mean": -1.86, "tensor": [[-2.22, 0.29, 0.06], [0.37, -1.8, 0.1], [0.02, 0.09, -1.56]]}]}, "measured": ["The measured electronic permittivity is 3.03, along a, by spectroscopic ellipsometry (quoted by Dadkhah et al., arXiv:2302.03150, 2023). In this crystal's measurements the axes have been renamed where needed, so that they should be the calculated cell's. The papers may name them otherwise.", "The measured electronic permittivity is 2.93, along b, by spectroscopic ellipsometry (quoted by Dadkhah et al., arXiv:2302.03150, 2023). In this crystal's measurements the axes have been renamed where needed, so that they should be the calculated cell's. The papers may name them otherwise.", "The measured electronic permittivity is 3.02, along c, by spectroscopic ellipsometry (quoted by Dadkhah et al., arXiv:2302.03150, 2023). In this crystal's measurements the axes have been renamed where needed, so that they should be the calculated cell's. The papers may name them otherwise.", "Measured: electronic permittivity 3.05 (along a).", "Measured: electronic permittivity 3.027 (along a, ellipsometry).", "Measured: refractive index 1.7768 (single crystal, at 500 nm, middle principal value).", "Measured: refractive index 1.7343 (single crystal, at 600 nm, least principal value).", "Measured: refractive index 1.7653 (single crystal, at 580 nm, greatest principal value)."], "ground_state": {"method": "r²SCAN", "program": "our DFT code", "energy_above_hull_meV_per_atom": 0, "magnetic_order": "none"}, "notes_on_the_results": {"notes": ["The remaining notes are on the crystal's structure and ground state.", "Only estimates put some other structures of this formula higher, so one may still be lower. They rest partly on a stored DFT result in ABINIT's r²SCAN, shifted by a fit to the scale of our DFT code's r²SCAN, and partly on a structure that a learned potential relaxed, and DFT didn't."]}, "run_times": {"this_property": ["Our DFT code, HSE06 single point (16 atoms, 3×3×3 k-mesh): 12 s on 16 vCPUs (AMD EPYC).", "Our DFT code, HSE06 DFPT permittivity and Born charges with their ground state (16 atoms, 3×3×3 k-mesh, further k-points of its own for the field's response): 40 s on 16 vCPUs (AMD EPYC).", "Together these used 14 vCPU-minutes."]}}